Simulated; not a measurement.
{"formula": "HfZn3", "space_group": "Cmcm", "property": "Bader charges", "method": {"name": "r²SCAN, with Bader's analysis of the density", "program": "our DFT code", "known_error": "In our tests on over 100 crystals, our DFT code's and VASP's mean charges of an element differed by 0.01 e in the median, and by about 0.3 e at most, in perchlorates, where our DFT code's match a calculation with all the electrons."}, "notes": ["Sites are numbered by element in the order of the structure's list, and are given only where an element's atoms differ by 0.05 e or more.", "A Bader charge is not an oxidation state: in a salt it's usually smaller, and in an alloy it also counts how the atoms share the space.", "Our own script averages the atoms' charges, and gives any maximum of the density on a bond between two like atoms of a non-metal or metalloid to those atoms.", "Electrons between the atoms, as in an electride, count as an atom's unless the density has a maximum there.", "The values leave out spin–orbit coupling."], "values": {"mean_charges_e": {"Hf": 1.39, "Zn": -0.46}, "charges_of_unlike_sites_e": {"Zn1": -0.39, "Zn2": -0.5}, "mean_basin_volumes_Å3": {"Hf": 15.1, "Zn": 15.9}}, "structure": {"cell": {"a": 6.081, "b": 9.642, "c": 4.284}, "sites": [["Hf", "4c", 0, 0.1423, 0.25], ["Zn", "4c", 0, 0.6718, 0.25], ["Zn", "8g", 0.2147, 0.4108, 0.25]], "relaxed_in": "r²SCAN", "starting_structure": "a calculated one from the Open Quantum Materials Database"}, "ground_state": {"method": "r²SCAN", "program": "our DFT code", "energy_above_hull_meV_per_atom": 5, "magnetic_order": "none"}, "run_times": {"this_property": ["Our DFT code, r²SCAN single point with Bader charges (8 atoms, 672 k-points): 29 s on 4 vCPUs (AMD EPYC)."]}}